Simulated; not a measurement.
{"formula": "CaC2", "space_group": "I4/mmm", "property": "phonon spectrum", "method": {"name": "harmonic phonons by finite displacements in r²SCAN", "program": "Our DFT code for the forces and phonopy 4.13 for the interpolation, with our own scripts for the force constants and sums", "known_error": "In our tests of r²SCAN, 11 of 136 crystals with a measured structure had an imaginary mode, and in 7 crystals whose lowest mode was at 20i to 73i cm⁻¹, VASP's lay within 9 cm⁻¹ of it."}, "notes": ["The force constants are from frozen waves at 21 distinct wavevectors, on a superlattice that is at least 20 Å across.", "The LO–TO splitting is from Born charges and ε∞ found by perturbation theory in our DFT code with r²SCAN.", "The zone's boundary is listed only where a wave doubles the cell.", "The dispersion's lines are in the reciprocal axes of the conventional cell, and run from Γ up to the wave that doubles the primitive cell. A point with * is interpolated, which is least sure for the lowest branches, and can make a real mode imaginary. At ζ = 0 the longitudinal modes have their shift for that direction. A mode with * that lies below the lowest calculated one may be the interpolation's own error.", "A negative frequency is an imaginary one.", "Wavevectors q are in the reciprocal axes of the conventional cell.", "The remaining notes are on the crystal's structure and ground state.", "The gap in r²SCAN is typically 20 to 30% too narrow, by our tests."], "caution": "Some of these results are doubtful; see the notes after them.", "structure": {"cell": {"a": 3.866, "c": 6.393}, "sites": [["Ca", "2a", 0, 0, 0], ["C", "4e", 0, 0, 0.4021]], "relaxed_in": "r²SCAN", "starting_structure": "a calculated one from the Materials Project"}, "values": {"has_imaginary_modes": true, "most_imaginary_frequency_cm-1": -17, "most_imaginary_at": "q = (1/4, 1/4, 0)", "highest_frequency_cm-1": 1917, "optical_frequencies_at_gamma_cm-1": [232, 232, 309, 314, 314, 1910], "frequencies_at_zone_boundary_cm-1": {"q = (1/2, 1/2, 0)": [20, 84, 150, 196, 242, 312, 317, 351, 1913], "q = (0, 0, 1)": [122, 122, 146, 146, 151, 278, 278, 320, 1917], "q = (1/2, 0, 1/2)": [138, 182, 197, 239, 249, 252, 330, 334, 1912]}, "dispersion_cm-1": {"(ζ, 0, 0)": {"ζ = 0": [0, 0, 0, 232, 309, 314, 314, 404, 1910], "ζ = 1/4": [-8, 91, 139, 232, 298, 301, 314, 385, 1910], "ζ = 1/2": [31, 143, 226, 239, 250, 273, 315, 332, 1913], "ζ = 3/4": [81, 136, 184, 191, 219, 265, 295, 318, 1915], "ζ = 1": [122, 122, 146, 146, 151, 278, 278, 320, 1917]}, "(ζ, ζ, 0)": {"ζ = 0": [0, 0, 0, 232, 309, 314, 314, 404, 1910], "ζ = 1/8*": [12, 53, 107, 233, 295, 310, 320, 392, 1910], "ζ = 1/4": [-17, 109, 182, 238, 239, 312, 333, 347, 1911], "ζ = 1/3*": [-24, 134, 184, 204, 241, 312, 322, 342, 1912], "ζ = 3/8*": [-23, 141, 153, 205, 242, 312, 318, 345, 1912], "ζ = 1/2": [20, 84, 150, 196, 242, 312, 317, 351, 1913]}, "(0, 0, ζ)": {"ζ = 0": [0, 0, 0, 232, 232, 314, 314, 401, 1910], "ζ = 1/4*": [12, 12, 128, 231, 231, 304, 304, 380, 1911], "ζ = 1/2": [38, 38, 210, 210, 224, 289, 289, 319, 1912], "ζ = 3/4*": [83, 83, 175, 175, 205, 281, 281, 305, 1915], "ζ = 1": [122, 122, 146, 146, 151, 278, 278, 320, 1917]}}, "density_of_states": {"bin_width_cm-1": 100, "percent_of_modes": [7, 27, 32, 22, 0, 0, 0, 0, 0, 0, 0, 0, 0, 0, 0, 0, 0, 0, 0, 11], "percent_imaginary": 0.1}, "mean_frequency_cm-1": null, "zero_point_energy_meV_per_atom": null, "vibrational_entropy_J_per_K_mol_atoms": null, "isochoric_heat_capacity_J_per_K_mol_atoms": null}, "measured": ["The measured heat capacity is 20.9 J/(K·mol of atoms), at 298.15 K, from a thermochemical table (quoted by the CRC Handbook of Chemistry and Physics, 2000).", "The measured standard entropy is 23.33 J/(K·mol of atoms), at 298.15 K, from a thermochemical table (quoted by the CRC Handbook of Chemistry and Physics, 2000).", "The measured highest Raman-active phonon that isn't an LO mode is 1864 cm⁻¹, at room temperature, by Raman scattering, on a powder (Konar, thesis, 2012).", "A measured heat capacity is at constant pressure, and so tends to lie above one at constant volume. It also includes any share of the spins and of the conduction electrons.", "A measured entropy includes any share of the spins and of the conduction electrons, and what expansion adds, which a value at a fixed volume leaves out.", "A measured frequency includes anharmonicity, which a harmonic one leaves out, and a mode that the measurement doesn't see can lie higher.", "Measured: highest zone-centre phonon 1860 cm⁻¹ (powder).", "Measured: highest zone-centre phonon 1858 cm⁻¹ (Raman)."], "ground_state": {"method": "r²SCAN", "program": "our DFT code", "energy_above_hull_meV_per_atom": 94, "magnetic_order": "none"}, "notes_on_the_results": {"notes": ["There are imaginary modes at 2 of the 21 wavevectors that were calculated. The lowest calculated mode is 17i cm⁻¹ at q = (1/4, 1/4, 0). It has 58% of its kinetic energy on Ca and 42% on C, and moves the atoms mostly along c. C moves furthest. So the crystal would probably distort at 0 K, unless zero-point motion prevents it. Heat can make such a structure stable, which harmonic phonons can't show.", "The optical frequencies at Γ are without the shift of the longitudinal modes, which takes none above the highest.", "The sums over the modes don't count as values, since they need every mode to be real. With every imaginary mode, which is 0.1% of all, taken as a real one of the same size, the sums over the zone give a mean frequency of 413 cm⁻¹, a zero-point energy of 76.7 meV per atom, and at 298 K an entropy of 23.8 and a heat capacity of 19.9 J/(K·mol of atoms). The lowest gap in the spectrum runs from 404 to 1910 cm⁻¹."]}, "run_times": {"this_property": ["Our DFT code, r²SCAN single point, 25 runs: from 6 s (3 atoms, 8×8×8 k-mesh) to 24 s (12 atoms, 128 k-points) on 4 vCPUs (AMD EPYC), summing to 6.8 min.", "Our DFT code, r²SCAN single point, 35 runs (24 atoms, 64 k-points): 8 to 17 s each on 16 vCPUs (AMD EPYC), summing to 8.0 min.", "Our DFT code, r²SCAN DFPT permittivity and Born charges with their ground state (3 atoms, 7×7×7 k-mesh, further k-points of its own for the field's response): 9 s on 4 vCPUs (AMD EPYC).", "phonopy, phonon spectrum and thermal properties from given force constants (3 atoms): 2 s on 4 vCPUs (Intel Xeon).", "phonopy, phonon density of states from given force constants (3 atoms): 2 s on 4 vCPUs (Intel Xeon).", "phonopy, phonon dispersion from given force constants (3 atoms): 1 s on 4 vCPUs (Intel Xeon).", "Together these used 2.6 vCPU-hours."]}}